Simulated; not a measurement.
{"formula": "Sr2NiAsN", "space_group": "P4/mmm", "property": "band gap", "method": {"name": "HSE06, without phonons or spin–orbit coupling", "program": "dft", "known_error": "In our tests HSE06 closed several narrow gaps, of up to 0.3 eV, and an optical one of 0.75 eV. A zero can also be false where the real crystal has a lower symmetry."}, "notes": ["The calculation keeps the crystal's symmetry, so it could miss a gap that needs orbitals or charges to order, or atoms to pair."], "structure": {"cell": {"a": 5.475, "c": 3.505}, "sites": [["Sr", "2e", 0, 0.5, 0.5], ["Ni", "1a", 0, 0, 0], ["As", "1c", 0.5, 0.5, 0], ["N", "1b", 0, 0, 0.5]], "relaxed_in": "r²SCAN", "starting_structure": "a calculated one from the Alexandria database"}, "values": {"band_gap_eV": 0.0}, "ground_state": {"method": "r²SCAN", "program": "dft", "energy_above_hull_meV_per_atom": 52, "band_gap_eV": 0.0, "magnetic_order": "none"}, "run_times": {"this_property": ["HSE06 single point with band energies (5 atoms, 128 k-points, bands at 5 k-points): 15 s on 16 vCPUs (AMD EPYC).", "HSE06 single point (5 atoms, 128 k-points): 11 s on 16 vCPUs (AMD EPYC).", "Together these used 6.9 vCPU-minutes."]}}